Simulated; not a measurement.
{"material": "amorphous SiO₂/largely crystalline HfO₂ with an oxide layer of 75% B and 25% Pm", "family": "dipole layers between amorphous silica and largely crystalline hafnia", "design": {"dopant": "B", "codopant": "Pm", "share": 25}, "added_cations_1e14_per_cm2": {"B": 5.44, "Pm": 1.81}, "method": "Learned potentials made this structure. NEP89 quenched the two films, and PET-MAD relaxed them, and then, with every mass set to 25 u, melted the middle of the stack at 5000 K, held it at 3200 K for 4.5 ps, cooled it to 1400 K in 9 ps and then to 100 K, and relaxed it. r²SCAN in our DFT code at 500 eV (PAW, Γ point, dipole correction) then relaxed it for up to 12 steps, towards 0.12 eV/Å. Atoms tagged 0 stayed where the potentials put them, and those tagged 2 moved as one body. The undoped stacks' and crystalline oxides' values were calculated beforehand in our DFT code, with the same PAW files. A threshold shift is the vacuum step of a blank, which is the same stack with a layer of HfO₂, less this stack's. The learned potential is poor for open 4f shells, so it melted La in place of Pm, and only the DFT relaxation tells the two apart. There Pm is trivalent, with its 4f electrons held in the core, so their levels are left out of the gap.", "check_against_measurements": "This method missed its check: for six elements, differences between mean shifts were 0.32 V off, where 0.25 was allowed and predicting no change gives 0.44. That supports a large change's direction, and not its size. The other quantities are unchecked. No measured shift was compared for B. No measured shift was compared for Pm.", "limits": "There is no silicon channel, gate metal or fixed charge, and the layer was put at the interface by hand. The potentials have no explicit long-range electrostatics. PET-MAD's energies favour large dipoles more than r²SCAN's do, so it probably exaggerates differences between layers. The slab's free faces can set its gap. The melt's height is fixed by an assumed volume for each oxide, which the added thickness mostly repeats.", "note": "This is one small glass. Its step scatters from glass to glass by 0.6 to 1.2 V, depending on the layer, so only the mean of many is a prediction. A state's shares are as our DFT code divides it among the atoms, and another division would give other shares.", "caution": "Some of these results are doubtful; see the notes after them.", "zero_of_the_shifts": "The blank only adds HfO₂ to HfO₂, which should shift nothing, yet its vacuum step lies 0.26 ± 0.05 V from that of the stack with no layer, for an unknown cause. So the zero of these shifts is unsure by about that much, and those from the blank were mostly more negative than the measured ones.", "threshold_shift_of_all_cells_V": {"mean": -0.311, "standard_error": 0.077, "cells": 128, "mean_from_the_stack_with_no_layer": -0.047}, "r2SCAN": {"vacuum_step_hafnia_less_silica_eV": -1.027, "slab_gap_eV": 3.612, "highest_filled_state_shares": {"O": 0.93, "Si": 0.07, "Hf": 0.0, "B": 0.0, "Pm": 0.0}, "lowest_empty_state_shares": {"O": 0.39, "Si": 0.0, "Hf": 0.61, "B": 0.0, "Pm": 0.0}, "threshold_shift_V": -0.118, "largest_force_left_eV_per_angstrom": 0.087, "dopants": {"B": {"effective_coordination_number": 3.11, "oxygen_bond_angstrom": 1.39, "share_of_its_oxygens_on_Si": 0.29, "share_of_its_oxygens_on_Hf": 0.47}, "Pm": {"effective_coordination_number": 4.43, "oxygen_bond_angstrom": 2.313, "share_of_its_oxygens_on_Si": 0.11, "share_of_its_oxygens_on_Hf": 0.44}}, "Si_O_Si_bridges": 43, "oxygens_on_one_Si": 9, "O_O_bonds": 0}, "structure_from_the_learned_potentials": {"cell_angstrom": [10.5, 10.5, 29.0], "elements": "O O O O O O O O O Si O O Si Si O Si Si Si O O O O O O O Si O O O O O Si O O O O O O O O O O Si Si Si O Si O O O Si O O O Si Si O O Si Si Si O Si O Si Si O O Si O Si Si O Hf O O Hf Hf Hf O O Hf Hf O O O O Hf O O O O Hf Hf Hf Hf Hf O O O O Hf Hf O O O Hf O Hf O O O Hf Hf O O Hf O O Hf O Hf O O O Hf Hf O O O O O O Hf O O O O O O O O O O B O O B O O O O Pm B B O O B Pm O O B O O", "tags": "01101110110101000101001000100111001000011100110111111101000100000100111121112212122111121122111111222112222212221121222222121221111122122212111111111111111111111111", "positions_angstrom": [[2.528, 2.356, 7.917], [2.61, 5.539, 10.384], [0.574, 9.637, 10.491], [9.384, 2.866, 5.645], [2.197, 0.218, 12.041], [1.276, 1.981, 15.136], [10.265, 7.967, 19.726], [5.701, 1.542, 8.303], [4.155, 2.533, 10.442], [2.809, 6.968, 9.878], [9.777, 0.232, 5.914], [9.444, 7.724, 10.263], [1.121, 2.605, 8.691], [7.956, 2.861, 14.725], [4.651, 5.591, 5.375], [5.046, 5.304, 8.529], [5.757, 1.38, 6.69], [9.624, 9.296, 9.908], [10.267, 6.33, 7.73], [1.096, 8.566, 12.96], [6.161, 8.542, 8.032], [0.676, 4.146, 8.535], [5.994, 7.267, 13.036], [8.3, 8.687, 6.363], [2.06, 7.514, 8.515], [2.782, 2.344, 6.299], [2.798, 8.279, 10.882], [6.246, 7.569, 5.589], [6.214, 5.723, 7.497], [8.465, 10.18, 10.588], [7.123, 6.738, 9.846], [8.52, 6.447, 10.625], [2.756, 3.814, 5.611], [6.211, 10.37, 6.215], [6.706, 2.158, 10.718], [10.495, 1.789, 7.85], [9.468, 9.701, 8.369], [2.093, 6.323, 6.206], [4.251, 1.66, 6.077], [6.114, 8.991, 10.665], [1.111, 2.057, 10.259], [1.388, 6.867, 14.643], [6.706, 8.83, 6.535], [8.045, 3.649, 6.231], [7.337, 9.635, 11.598], [4.703, 3.682, 14.941], [3.29, 5.213, 6.193], [6.917, 0.323, 12.565], [7.495, 2.926, 13.147], [4.666, 6.84, 9.354], [4.029, 2.959, 12.022], [5.72, 4.105, 9.314], [5.022, 1.916, 12.777], [8.25, 6.115, 12.177], [1.117, 7.121, 7.244], [1.676, 9.215, 11.591], [1.428, 1.684, 5.65], [7.371, 4.934, 5.403], [9.78, 4.975, 8.496], [1.455, 1.698, 11.817], [6.162, 5.963, 5.892], [6.855, 2.518, 6.254], [9.676, 9.382, 6.798], [8.59, 4.231, 7.671], [10.389, 1.69, 6.218], [6.046, 7.874, 9.493], [3.717, 4.89, 7.724], [0.492, 8.458, 6.553], [6.581, 1.869, 12.325], [9.233, 5.166, 9.987], [5.567, 2.517, 9.622], [7.604, 7.198, 13.223], [3.545, 9.094, 23.625], [1.742, 7.307, 19.59], [7.074, 1.637, 15.319], [3.462, 5.426, 19.952], [1.796, 2.693, 23.195], [1.797, 7.942, 23.193], [7.085, 4.803, 17.454], [7.048, 6.653, 23.561], [3.615, 0.214, 19.852], [3.545, 5.278, 22.094], [5.296, 7.941, 23.194], [5.787, 3.247, 17.795], [0.521, 2.719, 19.477], [6.972, 2.977, 20.122], [7.04, 5.846, 19.889], [0.05, 0.028, 22.094], [6.001, 8.499, 18.705], [1.41, 9.255, 18.735], [0.044, 3.844, 23.618], [5.295, 9.408, 21.805], [7.555, 10.229, 18.168], [5.413, 1.951, 19.536], [4.324, 9.497, 18.33], [8.892, 8.15, 16.194], [5.207, 6.688, 19.438], [5.403, 5.941, 17.597], [0.047, 6.654, 23.561], [3.548, 1.404, 23.567], [1.797, 4.157, 21.803], [5.368, 2.169, 16.1], [1.734, 1.002, 19.336], [8.799, 9.412, 21.801], [1.798, 1.431, 21.613], [8.8, 6.683, 21.607], [8.796, 2.691, 23.188], [0.047, 9.096, 23.619], [8.849, 2.51, 19.63], [7.044, 3.842, 23.614], [5.293, 1.429, 21.607], [7.048, 1.402, 23.558], [9.01, 6.272, 19.444], [1.931, 4.152, 18.981], [5.296, 6.68, 21.61], [8.438, 1.484, 18.069], [5.295, 2.692, 23.188], [8.796, 4.161, 21.8], [8.802, 1.432, 21.605], [0.046, 5.277, 22.093], [1.799, 6.679, 21.61], [7.047, 0.026, 22.092], [10.43, 0.05, 19.936], [3.546, 3.845, 23.621], [8.438, 6.656, 17.549], [7.045, 5.278, 22.093], [3.546, 0.027, 22.099], [0.295, 5.423, 19.986], [3.974, 0.952, 15.645], [5.539, 0.674, 17.844], [3.634, 8.009, 19.564], [3.276, 2.668, 19.317], [1.799, 9.406, 21.801], [8.798, 7.944, 23.189], [6.871, 0.293, 20.012], [3.546, 6.652, 23.565], [0.047, 1.403, 23.565], [5.294, 4.159, 21.799], [7.451, 9.378, 16.353], [7.047, 9.094, 23.618], [8.735, 4.322, 18.626], [1.824, 6.097, 18.033], [3.404, 8.743, 16.78], [0.019, 8.749, 15.074], [1.557, 2.29, 16.521], [8.134, 7.032, 14.708], [8.083, 8.603, 12.572], [0.769, 7.963, 14.209], [1.66, 1.177, 17.323], [2.497, 2.774, 12.414], [7.539, 4.147, 15.649], [0.254, 1.784, 12.939], [2.63, 10.029, 14.941], [0.2, 2.162, 14.278], [10.472, 9.297, 19.068], [4.681, 5.917, 14.39], [9.438, 9.326, 18.027], [4.873, 7.205, 13.807], [3.092, 6.497, 16.091], [1.791, 3.548, 16.99], [4.537, 4.398, 12.603], [4.684, 4.602, 13.956], [9.554, 2.656, 14.81], [4.037, 8.155, 14.189]]}, "structure_after_r2SCAN": {"cell_angstrom": [10.5, 10.5, 29.0], "elements": "O O O O O O O O O Si O O Si Si O Si Si Si O O O O O O O Si O O O O O Si O O O O O O O O O O Si Si Si O Si O O O Si O O O Si Si O O Si Si Si O Si O Si Si O O Si O Si Si O Hf O O Hf Hf Hf O O Hf Hf O O O O Hf O O O O Hf Hf Hf Hf Hf O O O O Hf Hf O O O Hf O Hf O O O Hf Hf O O Hf O O Hf O Hf O O O Hf Hf O O O O O O Hf O O O O O O O O O O B O O B O O O O Pm B B O O B Pm O O B O O", "tags": "01101110110101000101001000100111001000011100110111111101000100000100111121112212122111121122111111222112222212221121222222121221111122122212111111111111111111111111", "positions_angstrom": [[2.528, 2.356, 7.917], [2.601, 5.553, 10.398], [0.595, 9.607, 10.403], [9.384, 2.866, 5.645], [2.13, 0.202, 12.047], [1.135, 1.802, 14.896], [9.988, 7.874, 19.408], [5.701, 1.542, 8.303], [4.108, 2.502, 10.382], [2.814, 6.971, 9.874], [9.777, 0.232, 5.914], [9.416, 7.713, 10.28], [1.121, 2.605, 8.691], [7.84, 2.825, 14.617], [4.651, 5.591, 5.375], [5.046, 5.304, 8.529], [5.757, 1.38, 6.69], [9.614, 9.277, 9.903], [10.267, 6.33, 7.73], [1.012, 8.547, 12.862], [6.161, 8.542, 8.032], [0.676, 4.146, 8.535], [5.772, 7.309, 12.827], [8.3, 8.687, 6.363], [2.06, 7.514, 8.515], [2.782, 2.344, 6.299], [2.823, 8.298, 10.854], [6.246, 7.569, 5.589], [6.214, 5.723, 7.497], [8.482, 10.162, 10.618], [7.108, 6.744, 9.77], [8.475, 6.432, 10.588], [2.756, 3.814, 5.611], [6.211, 10.37, 6.215], [6.679, 2.122, 10.662], [10.495, 1.789, 7.85], [9.468, 9.701, 8.369], [2.093, 6.323, 6.206], [4.251, 1.66, 6.077], [6.09, 9.02, 10.618], [1.109, 2.026, 10.22], [1.172, 6.728, 14.438], [6.706, 8.83, 6.535], [8.045, 3.649, 6.231], [7.303, 9.632, 11.578], [4.471, 3.711, 14.782], [3.29, 5.213, 6.193], [6.88, 0.321, 12.534], [7.47, 2.943, 13.024], [4.648, 6.841, 9.34], [3.975, 2.945, 11.952], [5.706, 4.107, 9.324], [4.991, 1.934, 12.718], [8.073, 6.065, 12.096], [1.117, 7.121, 7.244], [1.66, 9.199, 11.536], [1.428, 1.684, 5.65], [7.371, 4.934, 5.403], [9.78, 4.975, 8.496], [1.402, 1.685, 11.778], [6.162, 5.963, 5.892], [6.855, 2.518, 6.254], [9.676, 9.382, 6.798], [8.59, 4.231, 7.671], [10.389, 1.69, 6.218], [6.021, 7.878, 9.481], [3.717, 4.89, 7.724], [0.492, 8.458, 6.553], [6.547, 1.862, 12.263], [9.225, 5.163, 9.98], [5.536, 2.514, 9.6], [7.365, 7.138, 13.1], [3.268, 8.999, 23.301], [1.465, 7.205, 19.26], [6.904, 1.601, 15.117], [3.177, 5.356, 19.642], [1.519, 2.598, 22.87], [1.52, 7.847, 22.868], [6.764, 4.732, 17.266], [6.771, 6.558, 23.237], [3.353, 0.134, 19.552], [3.268, 5.183, 21.77], [5.019, 7.846, 22.869], [5.485, 3.155, 17.509], [0.262, 2.616, 19.128], [6.698, 2.883, 19.811], [6.737, 5.735, 19.533], [-0.228, -0.066, 21.77], [5.697, 8.421, 18.386], [1.131, 9.169, 18.421], [-0.233, 3.749, 23.294], [5.018, 9.314, 21.481], [7.269, 10.181, 17.83], [5.123, 1.875, 19.222], [4.032, 9.42, 18.029], [8.63, 8.068, 15.964], [4.912, 6.633, 19.133], [5.05, 5.862, 17.306], [-0.23, 6.559, 23.237], [3.27, 1.309, 23.243], [1.52, 4.063, 21.479], [5.125, 2.076, 15.782], [1.468, 0.908, 19.055], [8.521, 9.318, 21.477], [1.521, 1.336, 21.289], [8.522, 6.588, 21.282], [8.519, 2.596, 22.863], [-0.23, 9.001, 23.294], [8.577, 2.425, 19.322], [6.766, 3.747, 23.29], [5.016, 1.334, 21.283], [6.77, 1.308, 23.234], [8.745, 6.173, 19.15], [1.679, 4.066, 18.666], [5.019, 6.586, 21.285], [8.172, 1.421, 17.75], [5.017, 2.597, 22.864], [8.518, 4.066, 21.475], [8.525, 1.338, 21.281], [-0.232, 5.182, 21.768], [1.522, 6.585, 21.285], [6.769, -0.069, 21.768], [10.152, -0.044, 19.632], [3.269, 3.75, 23.296], [8.144, 6.602, 17.31], [6.768, 5.183, 21.768], [3.269, -0.068, 21.774], [0.06, 5.339, 19.652], [3.797, 0.837, 15.254], [5.251, 0.593, 17.525], [3.342, 7.945, 19.27], [3.01, 2.587, 19.055], [1.522, 9.311, 21.477], [8.52, 7.849, 22.865], [6.607, 0.193, 19.685], [3.269, 6.558, 23.24], [-0.231, 1.308, 23.24], [5.017, 4.064, 21.474], [7.192, 9.301, 16.036], [6.77, 8.999, 23.294], [8.474, 4.239, 18.36], [1.605, 6.004, 17.688], [3.11, 8.614, 16.502], [-0.203, 8.619, 14.879], [1.441, 2.131, 16.254], [7.808, 6.875, 14.591], [7.962, 8.543, 12.55], [0.591, 7.851, 14.046], [1.58, 1.006, 17.034], [2.45, 2.748, 12.381], [7.383, 4.103, 15.503], [0.096, 1.794, 12.756], [2.348, 9.91, 14.784], [0.037, 2.084, 14.108], [10.197, 9.212, 18.762], [4.504, 5.949, 14.222], [9.161, 9.267, 17.734], [4.645, 7.228, 13.6], [2.886, 6.448, 15.831], [1.622, 3.393, 16.705], [4.488, 4.408, 12.447], [4.531, 4.632, 13.802], [9.432, 2.564, 14.724], [3.754, 8.144, 13.936]]}, "notes_on_the_results": {"known_limit": "Where our DFT code holds a lanthanide's 4f shell in the core, it uses pslibrary's PAW files with an added f projector. That projector was set by agreement with VASP, so a repeat in VASP isn't wholly independent. "}, "run_times": ["melt and quench of 2 cells with the learned potential PET-MAD, 64 runs (164 atoms): 3,337 to 7,454 s each on 4 vCPUs (AMD EPYC).", "r²SCAN relaxation in our DFT code, 128 runs (164 atoms): 127 to 736 s each on 16 vCPUs (AMD EPYC, Intel Xeon).", "HSE06 single point in our DFT code, 4 runs (164 atoms): 388 to 731 s each on 16 vCPUs (AMD EPYC, Intel Xeon)."]}